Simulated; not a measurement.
{"formula": "ScFeRu4Ga2", "space_group": "P4/mmm", "property": "relaxed structure and formation energy", "method": {"name": "r²SCAN", "program": "dft", "known_error": "On magnetic metals in our tests, it missed measured formation enthalpies by 0.08 eV per atom and volumes by 2% on average. Its competing phases and elements may have used any of our builds. Put on one zero, their energies agreed within 0.13 meV per atom in nine of ten, but about one magnetic run in fifty ended in another state."}, "notes": ["A learned potential took the relaxation's first steps, and DFT finished it. No distortion of lower symmetry was looked for, except any that an order of spins or orbitals brings, so the crystal may be unstable against one.", "The hull is built from a list of measured and predicted phases of these elements, in the same method. Most of those were relaxed by a learned potential and then loosely by DFT, which in a few left the potential's cell as it was.", "In our tests the cohesive energies of 22 transition metals missed by 0.4 eV per atom on average, and a compound carries its elements' errors in proportion.", "The states at the Fermi level are averaged over about 0.1 eV.", "A label such as Ga1 counts that element's sites, in the structure's order.", "Our list of phases has no other structure of this formula, so none was compared.", "r²SCAN puts the magnetic metals Cr, Fe and Co too low in energy beside many of their compounds, so one that has been made can seem unstable, most of all where that element is among its competing phases. In our tests, the formation energies of CoSb, Co₂P, Zr₂Co, HfCo₂, FeGe, FeSi and Cr₃Si lay about 0.1 to 0.2 eV per atom above measured ones, but those of Pt's alloys with Cr or Fe (CrPt₃, FePt, FePt₃ and Fe₃Pt) lay about as far below.", "r²SCAN can give a metal moments that are too large, or that the real one lacks, and can choose the wrong order."], "values": {"formation_energy_eV_per_atom": -0.382, "energy_above_hull_meV_per_atom": 0, "cohesive_energy_eV_per_atom": 5.33, "band_gap_eV": 0.0, "states_at_fermi_level_per_eV_per_atom": 0.75, "unenhanced_sommerfeld_coefficient_mJ_per_K2_per_mol_of_atoms": 1.78, "density_g_per_cm3": 9.59, "volume_Å3_per_atom": 13.95, "magnetic_order": "antiferromagnetic", "kind_of_order_is_decided_in_this_method": true, "net_moment_μB_per_formula_unit": 0.0, "dimensions_of_bonding": 3, "is_polar": false, "nearest_neighbours_Å": {"Fe–Ru": 2.57, "Ru–Ga": 2.57, "Sc–Ru": 2.69}, "neighbours": {"Sc": "8 Ru at 2.69 Å and 6 Ga (4 at 3.02 and 2 at 3.06 Å)", "Fe": "8 Ru at 2.57 Å and 6 Ga (4 at 3.02 and 2 at 3.06 Å)", "Ru": "2 Fe at 2.57 Å, 4 Ga (2 at 2.57 and 2 at 2.69 Å), 2 Sc at 2.69 Å and 5 Ru (1 at 2.85 and 4 at 3.02 Å)", "Ga1": "8 Ru at 2.57 Å, 4 Fe at 3.02 Å and 2 Sc at 3.06 Å", "Ga2": "8 Ru at 2.69 Å, 4 Sc at 3.02 Å and 2 Fe at 3.06 Å"}, "lowest_mixture_of_other_formulas": [{"formula": "ScRu3Ga2", "space_group": "P-3m1", "share_of_atoms": 0.5, "formation_energy_eV_per_atom": -0.488, "structure_is_by_analogy": true}, {"formula": "Ru2FeGa", "space_group": "Fm-3m", "share_of_atoms": 0.333, "formation_energy_eV_per_atom": -0.226, "structure_is_from": "the Materials Project"}, {"formula": "ScRu2", "space_group": "P6_3/mmc", "share_of_atoms": 0.125, "formation_energy_eV_per_atom": -0.404, "structure_is_from": "the Materials Project"}, {"formula": "Fe", "share_of_atoms": 0.042}], "energy_above_that_mixture_meV_per_atom": -12}, "structure": {"cell": {"a": 4.27, "c": 6.119}, "sites": [["Sc", "1a", 0, 0, 0], ["Fe", "1d", 0.5, 0.5, 0.5], ["Ru", "4i", 0, 0.5, 0.267], ["Ga", "1b", 0, 0, 0.5], ["Ga", "1c", 0.5, 0.5, 0]], "relaxed_in": "r²SCAN", "before_relaxation": {"source": "a calculated one from the Open Quantum Materials Database", "space_group": "P4/mmm", "cell": {"a": 4.292, "c": 6.172}, "sites": [["Sc", "1a", 0, 0, 0], ["Fe", "1d", 0.5, 0.5, 0.5], ["Ru", "4i", 0, 0.5, 0.2675], ["Ga", "1b", 0, 0, 0.5], ["Ga", "1c", 0.5, 0.5, 0]]}}, "notes_on_the_results": {"notes": ["The formation energy is relative to hcp Sc (ferromagnetic in r²SCAN, unlike the real metal; the moments lower that metal by about 40 meV per Sc atom), ferromagnetic bcc Fe, hcp Ru and α-Ga."]}, "run_times": {"relaxation_and_ground_state": ["The learned potential PET-OMat, first guess at the structure, which DFT may not use (8 atoms): 9 s on 4 vCPUs (AMD EPYC).", "r²SCAN single point, 10 runs: from 12 s (8 atoms, 96 k-points, spin-polarised) to 61 s (16 atoms, 196 k-points, spin-polarised, light settings) on 4 vCPUs (Intel Xeon), summing to 5.7 min.", "r²SCAN single point, 3 runs (16 atoms, spin-polarised): from 31 s (250 k-points, light settings) to 42 s (384 k-points) on 16 vCPUs (Intel Xeon), summing to 1.9 min.", "r²SCAN relaxation, 3 runs (spin-polarised): from 10 s (8 atoms, 360 k-points, 5 steps) to 38 s (16 atoms, 180 k-points, 4 steps) on 16 vCPUs (Intel Xeon), summing to 76 s.", "r²SCAN single point with band energies (16 atoms, 384 k-points, bands at 168 k-points, spin-polarised): 75 s on 16 vCPUs (Intel Xeon).", "Together these used 93 vCPU-minutes."]}}